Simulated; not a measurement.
{"formula": "Tl3VSe4", "space_group": "I-43m", "property": "surface energy and band edges", "of": {"face": "(1 0 0)", "termination": "2 Se, with Tl3V at 1.32 Å beneath it as cut"}, "method": {"name": "r²SCAN+rVV10 on a slab, with HSE06 for the band edges that are marked so", "program": "dft", "known_error": "In our tests on ten faces, ionisation energies were on average 0.4 eV off in HSE06 and 0.8 in r²SCAN, and up to 1.1 and 1.7 too low (MgO), and seven faces' affinities 0.3 and 0.4 eV off on average, and up to 0.9 and 1.2; the surface energy is untested."}, "notes": ["The band edges are the crystal's own, and leave out the face's states in the gap.", "The cut breaks 6.7 Tl–Se (3.16 Å) bonds per nm², for the two new faces together.", "The slab is bare and stoichiometric. A learned potential (PET-OMat) chose its cut and starting positions, from which r²SCAN+rVV10 relaxed it, with its middle held. A reconstruction may have been missed.", "The remaining notes are on the crystal's structure and ground state.", "The gap in r²SCAN+rVV10 is typically 20 to 30% too narrow, by our tests."], "structure": {"cell": {"a": 7.729}, "sites": [["Tl", "6b", 0, 0.5, 0.5], ["V", "2a", 0, 0, 0], ["Se", "8c", 0.1703, 0.1703, 0.1703]], "relaxed_in": "r²SCAN+rVV10", "starting_structure": "a calculated one from the Materials Project", "slab": {"atoms": 40, "thickness_A": 19.3, "surface_cell": {"a": 7.73, "b": 7.73, "gamma": 90.0}}}, "values": {"surface_energy_J_per_m2": 0.31, "ionisation_energy_eV": 6.25, "electron_affinity_eV": 4.49, "ionisation_energy_hse06_eV": 6.42, "electron_affinity_hse06_eV": 4.12, "gap_at_face_eV": 1.54, "filled_surface_states_above_valence_top_eV": 0.22, "tensile_surface_stress_averaged_over_directions_N_per_m": 0.3, "outer_atoms_move_out_from_slab_middle_A": {"Se": -0.04}}, "ground_state": {"method": "r²SCAN+rVV10", "program": "dft", "energy_above_hull_meV_per_atom": 0, "magnetic_order": "none"}, "notes_on_the_results": {"notes": ["The values leave out spin–orbit coupling, which takes the crystal's gap from 1.76 to 1.74 eV, and can move both band edges."]}, "run_times": {"this_property": ["The learned potential PET-OMat, first guess at the structure, which DFT may not use (8 atoms): 7 s on 4 vCPUs (Intel Xeon).", "The learned potential PET-OMat, screening and relaxations of candidate slabs, 4 runs (at most 128 atoms): from 50 s to 3.5 min (both of those: 1 face) on 16 vCPUs (AMD EPYC), summing to 9.1 min.", "r²SCAN+rVV10 relaxation in a fixed cell, 2 runs (24 atoms, 9 k-points, cell with vacuum, 5 steps): 10 to 35 s each on 16 vCPUs.", "r²SCAN+rVV10 single point, 4 runs: from 7 s (8 atoms, 45 k-points) to 88 s (24 atoms, 9 k-points, cell with vacuum) on 4 vCPUs, summing to 2.1 min.", "r²SCAN+rVV10 relaxation in a fixed cell, 2 runs (9 k-points, cell with vacuum): 25 s (32 atoms, 5 steps) and 25 s (40 atoms, 4 steps) on 16 vCPUs (AMD EPYC).", "r²SCAN+rVV10 single point, 10 runs (cell with vacuum): from 16 s (40 atoms, 9 k-points) to 5.0 min (64 atoms, 36 k-points) on 16 vCPUs (AMD EPYC), summing to 23 min.", "r²SCAN+rVV10 single point, 6 runs: from 16 s (8 atoms, 60 k-points) to 3.2 min (8 atoms, 1,152 k-points) on 4 vCPUs, summing to 6.9 min.", "r²SCAN+rVV10 single point with band energies, 2 runs (9 k-points, cell with vacuum): 31 s (40 atoms, bands at 10 k-points) and 44 s (32 atoms, bands at 20 k-points) on 16 vCPUs (AMD EPYC).", "r²SCAN+rVV10 single point with band energies, 2 runs (8 atoms, bands at 1 k-point): 6 s (3×3×3 k-mesh) and 7 s (4×4×4 k-mesh) on 4 vCPUs (AMD EPYC).", "HSE06 single point (8 atoms, 4×4×4 k-mesh): 18 s on 16 vCPUs (Intel Xeon).", "HSE06 single point, 2 runs (24 atoms, 4 k-points, cell with vacuum): 27 to 30 s each on 16 vCPUs (AMD EPYC).", "Together these used 10 vCPU-hours.", "These runs were for 6 cuts of its faces together."]}}